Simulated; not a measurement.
{"formula": "Li2NiP2S6", "space_group": "P312", "property": "magnetic ground state among collinear orders", "method": {"name": "r²SCAN", "program": "dft", "known_error": "On insulators without a U in our tests, it told rightly whether a magnet has a net moment or is an antiferromagnet in 124 of 135, missed measured ordered moments by 0.4 μB on average, and gave an order to 9 of 22 that really have none. Its competing phases and elements may have used any of our builds. Put on one zero, their energies agreed within 0.13 meV per atom in nine of ten, but about one magnetic run in fifty ended in another state."}, "notes": ["The moments are spins alone, and a site's is that within a sphere whose radius is about 0.4 of its atom's shortest bond."], "caution": "Some of these results are doubtful; see the notes after them.", "structure": {"cell": {"a": 5.959, "c": 6.72}, "sites": [["Li", "1a", 0, 0, 0], ["Li", "1d", "1/3", "2/3", 0.5], ["Ni", "1b", 0, 0, 0.5], ["P", "2i", "2/3", "1/3", 0.3359], ["S", "6l", 0.3269, 0.0089, 0.2671]], "relaxed_in": "r²SCAN", "starting_structure": "a calculated one from the Alexandria database"}, "values": {"magnetic_order": "antiferromagnetic", "kind_of_order_is_decided_in_this_method": true, "net_moment_μB_per_formula_unit": 0.0, "site_moments_μB": {"Ni": [1.44, -1.44], "S": [0.05, -0.05]}, "list_of_orders": [{"order": "the ground state's order (spins opposed in none of the Ni–Ni pairs at 5.96 Å and all at 6.72 Å)", "energy_meV_per_magnetic_atom": -2.3}, {"order": "parallel spins", "energy_meV_per_magnetic_atom": 0}, {"order": "spins opposed in 2/3 of the Ni–Ni pairs at 5.96 Å and none at 6.72 Å", "energy_meV_per_magnetic_atom": 1.2}, {"order": "spins opposed in 2/3 of the Ni–Ni pairs at 5.96 Å and all at 6.72 Å", "energy_meV_per_magnetic_atom": 1.9}]}, "ground_state": {"method": "r²SCAN", "program": "dft", "energy_above_hull_meV_per_atom": 7}, "notes_on_the_results": {"notes": ["By their coarse meshes of k-points, the list's energies can be several meV off.", "Spins are parallel out to 5.96 Å, and opposed in all of the Ni–Ni pairs at 6.72 Å and in all at 8.98 Å. The spins form alternating (001) layers, 6.7 Å apart.", "This is the lowest state found from five collinear starts. The list's distances and energies, per Ni, are from rougher runs with fewer k-points, on the structure relaxed from parallel spins. With the full k-points, and relaxed only where that promised a gain, this state lies 2.3 meV per Ni below parallel spins. Relaxing this order promised next to no gain, so its structure is the one to which the parallel start relaxed. The list leaves out the state without moments, which lies at +1074.", "Without a U, the gap in r²SCAN of a compound with moments on an open d shell can be several times too narrow."]}}